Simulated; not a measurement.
{"formula": "Sc3Ru3As2P", "space_group": "P-62m", "property": "surface energy and work function", "of": {"face": "(1 1 -2 1)", "terminations": ["RuP, with Sc at 0.51 Å beneath it as cut", "2 As, with 2 Sc at 0.24 Å beneath it as cut"]}, "method": {"name": "r²SCAN on a slab", "program": "dft", "known_error": "In our r²SCAN tests, work functions were 0.2 eV too low on average and up to 0.7 (37 faces of 16 crystals), and five elements' mean surface energies within 21% of measurement; compounds' are untested."}, "notes": ["The surface stress is rough: in our test on one face of a metal, it went from 0.8 to 1.9 N/m with the mesh and the thickness.", "The cut breaks 15.7 Sc–Ru (2.97 to 3.02 Å), 10.5 Sc–As (2.73 Å), 7.0 Sc–Sc (3.53 Å), 5.2 Ru–P (2.41 Å), 3.5 Ru–As (2.61 Å), 3.5 Ru–Ru (2.74 Å) and 1.7 Sc–P (2.69 Å) bonds per nm², for the two new faces together.", "The slab's two sides differ, so its energy and stress are their means, and any pair of numbers is in the order of the terminations.", "The slab is bare and stoichiometric. A learned potential (PET-OMat) chose its cut and starting positions, from which r²SCAN relaxed it, with its middle held. A reconstruction may have been missed, and no other thickness was tried."], "values": {"mean_surface_energy_J_per_m2": 1.51, "work_function_eV": [4.15, 4.16], "mean_tensile_surface_stress_averaged_over_directions_N_per_m": 1.2, "outer_atoms_move_out_from_slab_middle_A": [{"Ru": -0.46, "P": -0.09}, {"As": 0.12}]}, "structure": {"cell": {"a": 6.687, "c": 3.64}, "sites": [["Sc", "3f", 0.4023, 0, 0], ["Ru", "3g", 0.7631, 0, 0.5], ["As", "2d", "1/3", "2/3", 0.5], ["P", "1a", 0, 0, 0]], "relaxed_in": "r²SCAN", "starting_structure": "a calculated one from the Open Quantum Materials Database", "slab": {"atoms": 45, "thickness_A": 12.3, "surface_cell": {"a": 7.61, "b": 7.61, "gamma": 99.0}}}, "ground_state": {"method": "r²SCAN", "program": "dft", "energy_above_hull_meV_per_atom": 0, "magnetic_order": "none"}, "run_times": {"this_property": ["The learned potential PET-OMat, first guess at the structure, which DFT may not use (9 atoms): 13 s on 4 vCPUs (AMD EPYC).", "The learned potential PET-OMat, screening and relaxations of candidate slabs, 3 runs (at most 112 atoms): from 20 s (1 face) to 3.9 min (10 faces) on 16 vCPUs, summing to 5.5 min.", "r²SCAN relaxation in a fixed cell, 3 runs (cell with vacuum): from 45 s (45 atoms, 25 k-points, 7 steps) to 77 s (27 atoms, 60 k-points, 6 steps) on 16 vCPUs, summing to 2.9 min.", "r²SCAN single point, 3 runs (cell with vacuum): from 31 s (27 atoms, 81 k-points) to 1.9 min (45 atoms, 64 k-points) on 16 vCPUs (Intel Xeon), summing to 3.4 min.", "r²SCAN single point, 3 runs (9 atoms): from 53 s (1,458 k-points) to 2.9 min (1,620 k-points) on 4 vCPUs (Intel Xeon), summing to 6.5 min.", "Together these used 3.6 vCPU-hours.", "These runs were for 3 cuts of its faces together."]}}